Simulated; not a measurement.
{"formula": "Ba2AgNi3F12", "space_group": "C2/m", "property": "band gap", "method": {"name": "HSE06, without phonons or spin–orbit coupling", "program": "dft", "known_error": "In our tests on 44 magnetic insulators of 3d metals, HSE06 missed the measured gap, mostly an edge of absorption, by 0.7 eV on average, and was usually too wide."}, "notes": ["The least direct gap is taken within one spin.", "Coordinates of k are in the reciprocal axes of the conventional cell.", "The remaining notes are on the crystal's structure and ground state.", "r²SCAN+U can choose the wrong magnetic order, or give one to a crystal that really has none."], "caution": "The crystal's structure or ground state is in some doubt; see the notes after the results.", "structure": {"cell": {"a": 11.837, "b": 7.143, "c": 7.249, "beta": 123.72}, "sites": [["Ag", "2a", 0, 0, 0], ["Ba", "4i", 0.3947, 0, 0.6452], ["Ni", "2c", 0, 0, 0.5], ["Ni", "4e", 0.25, 0.25, 0], ["F", "4i", 0.1577, 0, 0.4895], ["F", "4i", 0.325, 0, 0.0119], ["F", "8j", 0.0694, 0.2172, 0.7187], ["F", "8j", 0.16, 0.1962, 0.1663]], "relaxed_in": "r²SCAN+U (U = 2.4 eV on Ni)", "starting_structure": "a calculated one from the Alexandria database"}, "values": {"band_gap_eV": 1.87, "gap_type": "indirect", "valence_top_at": "Γ", "conduction_bottom_at": "zone-boundary point k = (1, 0, 0)", "least_direct_gap_eV": 1.94, "least_direct_gap_at": "zone-boundary point k = (1, 0, −0.5)", "sizes_of_the_largest_moments_within_atomic_spheres_μB": {"Ni": 1.75, "Ag": 0.61}}, "ground_state": {"method": "r²SCAN+U", "program": "dft", "energy_above_hull_meV_per_atom": 79, "band_gap_eV": 0.73, "magnetic_order": "ferrimagnetic"}, "notes_on_the_results": {"notes": ["Both edges belong to the majority spin.", "The remaining notes are on the crystal's structure and ground state.", "The crystal's relaxation moved far from the starting structure.", "The crystal's relaxation began in space group R-3m with 18 atoms in the primitive cell, and didn't keep that symmetry."]}, "run_times": {"this_property": ["HSE06 single point with band energies (18 atoms, 3×3×3 k-mesh, bands at 5 k-points, spin-polarised): 42 s on 16 vCPUs (AMD EPYC)."]}}